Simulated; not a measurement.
{"series": "Cr in place of In at the dislocations of InP", "what_changes": "the dislocation", "about": "These values are gathered from the members' own records, and the series may have further members that aren't given here. A pair of members is compared in the methods that have both. The methods disagree on it if two put it in opposite orders, each by more than any stated margin, and it's otherwise too close to tell if one is within that margin. Signs are counted likewise. A percentage is null where the mean size is within the margin. Agreement between methods doesn't show that they're right.", "quantities": [{"quantity": "the binding energy at the best place found, with the Fermi level at mid-gap unless a note says otherwise, in eV (positive for attraction)", "methods_and_checks": ["Plane-wave PAW DFT, on periodic arrays of dislocations 1 to 4 nm apart. r²SCAN relaxed the structures, and the other methods are single points. This kind of calculation missed its small check against measurements. In Si, r²SCAN binds neutral O 44% and neutral B 90% more strongly than measured, and neutral Au 53% more weakly, though measurements average over sites. A weaker check of sites, mostly against images of nitride alloys, passed with 9 of 10: in eight cases in GaN, AlN and diamond (four from one experiment) r²SCAN puts the solute on the observed side of the core, as its size alone would, and in GaN it picks the dislocation that gathers more Al, but not the one that gathers more Mg. Binding energies in other hosts, and the charge levels, are unchecked."], "members": [{"member": "30° Shockley partial (In core)", "note": "Its charge is +1 at the core and −1 in the perfect crystal. Its Fermi level is 65% of the way up the gap. Its record lists doubts.", "r²SCAN": 0.69, "HSE06": 0.9, "dielectric-dependent r²SCAN hybrid": 0.68}, {"member": "30° Shockley partial (P core)", "note": "Its charge is −1 at the core and 0 in the perfect crystal. Its record lists doubts.", "r²SCAN": 0.53, "HSE06": 0.81, "dielectric-dependent r²SCAN hybrid": 0.71}, {"member": "90° Shockley partial (In core; double period)", "note": "Its charge is +1 at the core and −1 in the perfect crystal. Its Fermi level is 64% of the way up the gap. Its record lists doubts."}, {"member": "90° Shockley partial (P core; double period)", "note": "Its charge is −1 at the core and 0 in the perfect crystal. Its record lists doubts."}, {"member": "perfect 60° dislocation (In core)", "r²SCAN": 0.6, "HSE06": 0.6}, {"member": "perfect 60° dislocation (P core)", "note": "Its charge is +1 at the core and −1 in the perfect crystal. Its Fermi level is 63% of the way up the gap. The main value in HSE06 and the dielectric-dependent r²SCAN hybrid is for another structure at the core, which was relaxed with 4 μB, while r²SCAN's has 2. Its record lists other doubts.", "r²SCAN": 1.1, "HSE06": 1.21, "dielectric-dependent r²SCAN hybrid": 0.95}, {"member": "Lomer edge dislocation (In core)", "note": "Its charge is +1 at the core and 0 in the perfect crystal. Its record lists doubts."}, {"member": "Lomer edge dislocation (P core)", "note": "Its record lists doubts.", "r²SCAN": 0.65, "HSE06": 0.65, "dielectric-dependent r²SCAN hybrid": 0.64}, {"member": "perfect screw dislocation (glide set)", "note": "Its charge is +1 at the core and 0 in the perfect crystal. Its record lists doubts.", "r²SCAN": 0.39, "HSE06": 0.97, "dielectric-dependent r²SCAN hybrid": 0.67}]}]}